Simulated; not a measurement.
{"step": "Ta(CH3)3* → Ta(CH3)2* + CH3*", "face": "TaSi₂(10-12)", "about": "Part of a network of reactions for the thermal atomic layer deposition of TaSi2 on itself. The slab was cut from the crystal at rev-vdW-DF2's lattice (a = 4.800, c = 6.586 Å), and is 7.6 Å thick, with its lowest 52% of atoms held and Si outermost. In rev-vdW-DF2 it had the lowest surface energy of 24 endings of 6 low-index faces that aren't polar, each in its smallest cell, at chemical potentials midway between those of the film's equilibria with its two neighbouring solids. In rev-vdW-DF2's tests of this slab with Cl, CO and an adatom, a finer k-mesh than the energies' moved an energy of adsorption by up to 0.009 eV (0.6%), a wider cell (where the site was the same) by 0.01 eV (0.7%), and more held layers by 0.06 eV (3.8%), where the percentages are of those energies' mean size.", "method": "Plane-wave PAW DFT in our DFT code. rev-vdW-DF2 made the structures and vibrations, from starts that learned potentials proposed, and r²SCAN+rVV10, optB88-vdW and RPBE are single points on those structures. optB88-vdW is close kin to rev-vdW-DF2, so their agreement shows little, and RPBE has no dispersion, so it binds large fragments too weakly. A star marks what is adsorbed. Each fragment is alone in its cell on a clean face, where a film that grows is crowded and rough. Energies are electronic, with no zero-point energy unless they say so. The slab is Ta27Si60, with its lowest 45 atoms held, in a cell of 1.53 nm² by 25 Å, with a dipole correction. Its k-mesh is 2×2 shifted for structures and 3×3 shifted for energies, which are extrapolated from a Gaussian smearing of 0.2 eV. Each energy had a search for lower electronic states. rev-vdW-DF2's also tested for a magnet, and the other methods have spin only where it found one. Wavenumbers are with the slab held still, so by the reduced mass the stretch of a bond to one of its atoms is too low, by up to about half where that atom is much the lighter. Reactants and products are each at their lowest found, and apart, from runs that aren't among those timed here. Atoms count as bonded within 1.22 times the sum of their covalent radii plus 0.1 Å, and hollows of different stacking aren't told apart.", "search": "The learned potential PET-MAD began 18 scans and 40 guesses with the bonds half made, and refined the lowest, which it also tried at 24 other places. Another learned potential climbed from 32 copies of the lowest tops. DFT tried 2 of the lowest paths, and a lower one may exist. Moves between sites and conformers are taken to be faster than the step. One calculator jumped between all these structures, which is the likely cause of any warning on its trajectory's energy.", "known_errors": ["Against 15 barriers of small molecules on Ru, Rh, Ir and NiAl, derived from measurements (three are those of functionals that match molecular beams, one of them RPBE), the mean absolute error was 0.41 eV (46% of the mean size) in rev-vdW-DF2, 0.50 (55%) in r²SCAN+rVV10, 0.35 (39%) in optB88-vdW and 0.16 (18%) in RPBE. On average rev-vdW-DF2 put the 7 from the gas 0.56 eV (77%) too low, the 5 splittings on the surface 0.29 eV (31%) too low and the 3 recombinations 0.28 eV (22%) too high. In rev-vdW-DF2, 29 differences between them of over 0.2 eV (0.87 on average) were 58% off, and 86% had the right sign. So rev-vdW-DF2 missed our pass mark (0.2 eV and 25%, with differences under 50% off and 85% right in sign). RPBE met it. Trends between faces are barely tested. No measured case had a halogen, a precursor or a large ligand, or was on Mo or a silicide.", "In all 26 whole reactions that were checked against tabulated enthalpies (of metal halides, carbonyls and RuO₄), all four methods put the way from the gaseous precursor to the film too far uphill, by a mean 1.6 to 1.9 eV a molecule (47% to 57% of the mean size). Their spread doesn't show this error, and how it's shared among the steps is unknown.", "A random 162 steps were searched again on PET-MAD alone, about three times as hard and from another seed. In rev-vdW-DF2 its top was over 0.1 eV lower (about 14% of a typical barrier) in 24, and that much higher in 11. Only 10 of the lower ones were converged saddles that lead to the products, and those were at most 0.5 eV lower.", "As a test of the program alone, VASP made r²SCAN+rVV10 single points on the same structures for 1099 steps of smaller fragments without spin. Its barriers differed from our DFT code's by a mean 0.004 eV (0.6% of their mean size), and by at most 0.03."], "outcome": "The top is a saddle that was converged on DFT's forces, with a negative curvature along its mode. DFT relaxations from its two sides gave the structures before and after it. Those could stop at 0.05 eV/Å, so either may be a shelf and no true minimum.", "top_above_the_reactants_eV": {"rev-vdW-DF2": 0.44, "r²SCAN+rVV10": 0.55, "optB88-vdW": 0.46, "RPBE": 0.37, "range": "0.18 eV, 40% of their mean size (0.11 eV without RPBE)"}, "reaction_energy_eV": {"rev-vdW-DF2": -0.53, "r²SCAN+rVV10": -0.58, "optB88-vdW": -0.48, "RPBE": -0.62, "range": "0.14 eV, 25% of their mean size (0.10 eV without RPBE)", "signs": "agree"}, "rates": {"about": "By transition-state theory, at kT/h over the highest in free energy of the top and the two sides, with no tunnelling, diffusion or count of equivalent paths. Where two fragments meet, a constant is per site, and is to be multiplied by both coverages. The adsorbate's atoms vibrate harmonically on a rigid slab, with imaginary modes and those under 50 cm⁻¹ raised to that, which understates the entropy of what is loosely bound.", "°C": [200, 300, 400], "forward": {"rev-vdW-DF2_zero_point_change_to_the_top_eV": -0.04, "rev-vdW-DF2_prefactor_over_the_top_at_300_°C_per_s": "3.8e+13", "log10_rate_constant_per_s": {"rev-vdW-DF2": [9.2, 10.0, 10.6], "r²SCAN+rVV10": [8.1, 9.1, 9.8], "optB88-vdW": [9.1, 9.9, 10.5], "RPBE": [10.0, 10.7, 11.2], "range": [1.9, 1.6, 1.4], "range_without_RPBE": [1.1, 0.9, 0.8]}}, "backward": {"rev-vdW-DF2_zero_point_change_to_the_top_eV": -0.04, "rev-vdW-DF2_prefactor_over_the_top_at_300_°C_per_s": "1.1e+13", "log10_rate_constant_per_s": {"rev-vdW-DF2": [3.1, 4.8, 6.1], "r²SCAN+rVV10": [1.3, 3.4, 4.9], "optB88-vdW": [3.4, 5.2, 6.4], "RPBE": [2.9, 4.7, 6.0], "range": [2.1, 1.8, 1.5], "range_without_RPBE": [2.1, 1.8, 1.5]}}}, "in_rev-vdW-DF2": {"apart": {"Ta(CH3)3*": "Ta to 4 Si and 2 Ta; C to 1 Ta (×2); H to 1 Ta (×2)", "Ta(CH3)2*": "Ta to 5 Si and 2 Ta; C to 1 Ta; H to 1 Ta", "CH3*": "C to 1 Si and 1 Ta; H to 1 Ta"}, "along_the_path": {"before": {"eV_against_the_top_on_the_structures_mesh": -0.41, "parting_Ta1–C6_Å": 2.26, "bonded": "Ta to 4 Si and 2 Ta; C to 1 Ta (×2); H to 1 Ta (×2)"}, "top": {"eV_against_the_top_on_the_structures_mesh": 0.0, "parting_Ta1–C6_Å": 3.57, "bonded": "Ta to 4 Si and 2 Ta; C to 1 Ta (×2)"}, "after": {"eV_against_the_top_on_the_structures_mesh": -0.87, "parting_Ta1–C6_Å": 4.5, "bonded": "Ta to 4 Si and 2 Ta; C to 1 Ta; H to 1 Ta (×2); C to 1 Si and 1 Ta"}}, "at_the_top": {"bonds_to_the_slab_Å": {"Ta1–Si(s)": [2.59, 2.62, 2.63, 2.79], "Ta1–Ta(s)": [2.98, 3.41], "C2–Ta(s)": [2.66], "C6–Ta(s)": [2.35]}, "own_bonds_Å": {"Ta1–C2": 2.22, "Ta1–C10": 2.18}, "bader_charge_e": -0.03, "bader_charges_e": {"Ta1": 1.39, "C2": -0.49, "C6": -0.4, "C10": -0.5}, "work_function_eV": {"clean": 4.94, "with_it": 4.59}, "d_band_centre_of_the_bonded_atoms_when_clean_eV": 0.62, "largest_move_of_a_slab_atom_Å": 0.23, "wavenumbers_cm-1": "100i 68 82 103 110 126 131 144 170 221 232 314 359 408 441 459 492 569 581 653 656 1132 1159 1221 1312 1348 1366 1375 1376 1386 2663 2831 2886 2894 2937 2962 2977 2987 2990", "structure_Å": "Ta1 0.00 0.00 1.01; C2 0.38 1.98 1.93; H3 0.51 3.02 1.50; H4 1.29 1.86 2.55; H5 -0.51 2.10 2.57; C6 -3.32 -1.15 1.64; H7 -3.47 -2.15 2.09; H8 -2.45 -0.72 2.19; H9 -4.18 -0.52 1.90; C10 0.48 -1.03 2.87; H11 -0.25 -0.70 3.63; H12 0.42 -2.13 2.81; H13 1.49 -0.78 3.25; Si(s) -0.34 -0.14 -1.58; Ta(s) -2.76 -1.13 -0.64; Ta(s) 0.45 2.41 -0.69; Si(s) 1.51 -1.68 -0.63; Si(s) 2.30 0.65 -0.09; Si(s) -1.99 1.31 -0.01"}}, "notes_on_the_results": {"doubts": ["Ta(CH3)3* moves an atom of the slab by 0.77 Å, so it doesn't simply lie on the face as that was cut."]}, "run_times": ["a search for a fragment's poses with the learned potential PET-MAD (100 atoms): 681 s on 16 vCPUs (AMD EPYC).", "a search for a step's saddles with the learned potential PET-MAD (100 atoms): 906 s on 16 vCPUs (AMD EPYC).", "rev-vdW-DF2 search for a saddle and its ends in our DFT code, with the learned potential PET-MAD choosing the steps (100 atoms): 3,436 s on 16 vCPUs (AMD EPYC).", "rev-vdW-DF2 relaxation of a slab in our DFT code (87 atoms): 36 s on 16 vCPUs (AMD EPYC).", "rev-vdW-DF2 single point on a slab in our DFT code, with a search for lower electronic states, 3 runs (87 to 100 atoms): 24 to 328 s each on 16 vCPUs (AMD EPYC).", "r²SCAN+rVV10 single point on a slab in our DFT code, with a search for lower electronic states, 2 runs (87 to 100 atoms): 135 to 204 s each on 16 vCPUs (AMD EPYC).", "optB88-vdW single point on a slab in our DFT code, with a search for lower electronic states, 2 runs (87 to 100 atoms): 43 to 120 s each on 16 vCPUs (AMD EPYC, Intel Xeon).", "RPBE single point on a slab in our DFT code, with a search for lower electronic states, 2 runs (87 to 100 atoms): 48 to 194 s each on 16 vCPUs (AMD EPYC, Intel Xeon).", "searches for saddles and their ends with a learned potential, and not DFT (100 atoms): 11 s on one shared H100.", "rev-vdW-DF2 force constants of an adsorbate by finite differences in our DFT code, 3 runs (100 atoms): 422 to 625 s each on 16 vCPUs (AMD EPYC)."]}